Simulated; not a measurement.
{"material": "amorphous Al₅₉Si₂₄Li₁₇ oxide", "nominal_atomic_percent": {"Al": 24.08, "Li": 6.94, "O": 59.18, "Si": 9.8}, "how_its_cells_were_made": "The learned potential PET-MAD-S 1.6 cooled 6 melts of about 101 atoms (starting temperature 4000 to 4300 K) at 110 to 120 K/ps, with its pressure corrected to DFT's, to 45% of their starting temperature, and then to 300 K in a few ps. VASP, in r²SCAN+rVV10 without spin, then relaxed each glass's atoms and volume at 0 K. Springs kept the hot anions from pairing. So fast a quench leaves more disorder than a real glass has, and the composition may really crystallise or unmix.", "cell": "Number 4 of 6. One cell's values scatter about the glass's.", "atoms_in_the_cell": {"Al": 25, "Li": 7, "O": 61, "Si": 10}, "structure": {"method": "A learned potential's quench, last relaxed in r²SCAN+rVV10 by our DFT code.", "cubic_cell_side_angstrom": 10.579, "positions_angstrom": {"Al": [[5.89, 10.12, 6.13], [7.36, 2.64, 2.68], [4.35, 5.16, 6.83], [5.39, 7.55, 8.62], [2.44, 3.2, 7.28], [7.58, 8.1, 0.61], [4.72, 10.13, 8.54], [0.35, 2.18, 9.03], [2.41, 8.8, 8.55], [9.68, 6.88, 2.06], [10.48, 9.56, 5.28], [10.21, 4.35, 3.14], [10.45, 2.29, 1.35], [9.33, 6.92, 4.88], [8.33, 6.31, 9.49], [1.65, 6.3, 6.16], [3.91, 6.88, 4.08], [4.5, 9.88, 3.76], [4.72, 2.05, 2.08], [2.13, 5.51, 1.59], [1.69, 2.37, 4.04], [5.58, 2.45, 8.01], [2.73, 0.28, 6.13], [6.69, 8.21, 3.07], [2.35, 0.41, 1.95]], "Li": [[6.01, 2.9, 5.31], [8.74, 10.21, 7.78], [9.71, 9.58, 2.61], [3.27, 5.83, 9.74], [1.76, 8.37, 4.0], [4.46, 9.13, 0.74], [8.27, 3.22, 9.89]], "O": [[9.17, 5.75, 3.6], [1.6, 0.73, 3.45], [3.0, 10.31, 7.84], [8.62, 9.29, 10.37], [4.15, 0.45, 2.46], [2.29, 2.02, 5.88], [7.38, 1.91, 4.27], [10.16, 3.02, 10.33], [6.15, 9.43, 4.26], [1.69, 1.65, 0.78], [5.45, 0.07, 10.09], [2.46, 4.33, 0.32], [10.2, 0.58, 9.08], [8.94, 3.23, 2.28], [0.47, 5.59, 2.11], [9.7, 6.95, 8.69], [6.89, 3.01, 6.99], [2.49, 9.5, 1.14], [4.29, 0.03, 5.34], [2.18, 2.49, 9.03], [4.57, 6.05, 8.35], [2.48, 4.94, 6.84], [8.61, 6.49, 0.62], [1.6, 7.56, 7.51], [6.52, 5.43, 6.49], [5.37, 0.83, 7.5], [7.98, 1.15, 10.06], [5.67, 8.91, 7.45], [1.13, 8.75, 9.7], [0.82, 3.11, 2.61], [1.57, 9.74, 5.57], [7.73, 7.39, 5.47], [4.23, 3.43, 7.52], [7.94, 4.78, 8.72], [0.37, 3.67, 4.84], [3.63, 5.43, 2.8], [3.67, 8.44, 3.41], [6.16, 2.67, 9.62], [9.84, 0.61, 1.26], [5.95, 6.66, 3.76], [8.33, 8.13, 2.45], [0.23, 8.19, 1.58], [0.45, 3.17, 7.5], [9.39, 1.85, 6.1], [3.38, 2.85, 3.3], [4.1, 2.36, 0.51], [6.46, 1.61, 1.52], [4.71, 6.86, 5.8], [2.4, 6.93, 0.62], [8.93, 4.41, 6.27], [10.34, 8.18, 4.24], [2.27, 6.64, 4.64], [5.69, 3.49, 2.86], [9.9, 9.0, 6.91], [9.39, 0.04, 4.35], [6.06, 8.45, 1.45], [4.63, 4.38, 5.09], [6.88, 7.36, 9.55], [7.55, 0.11, 6.25], [4.03, 8.54, 9.31], [10.45, 6.49, 6.25]], "Si": [[6.31, 6.65, 5.38], [8.38, 0.96, 5.17], [6.41, 1.31, 10.45], [7.61, 4.42, 7.19], [9.26, 0.16, 10.39], [4.32, 4.15, 3.56], [10.1, 3.29, 6.17], [10.48, 7.62, 7.51], [1.51, 8.32, 0.63], [2.64, 2.76, 0.03]]}}, "density": {"method": "The volume that VASP's r²SCAN+rVV10 gave after the learned potential's quench.", "known_error": "It was 4% from the measured density (root mean square) in 45 oxide glasses and dense films.", "g_per_cm3": 2.78}, "thermal_conductivity": {"method": "Calculated by the harmonic theory of Allen and Feldman, in r²SCAN+rVV10 without spin, by our plane-wave PAW DFT code. That relaxed the cell's atoms again at its volume, to 0.003 eV/Å, and found its force constants by perturbation theory, at 500 eV and Γ. They were interpolated to 4×4×4 wavevectors, with the long-ranged forces of the Born charges. A mode's diffusivity sums its couplings to the others by the heat flux, and we gave that sum's delta function a Gaussian's standard deviation of 1.4 meV, which is four spacings of the lower half of the modes. The modes have Bose–Einstein statistics, and the structure is frozen at every temperature. Anharmonicity, the long free paths of sound waves, any electrons' heat and a film's interfaces are left out.", "known_error": "It usually reads low, and it failed its check on films. For about 55 bulk oxide glasses at room temperature, it gave a median 0.8 of the measured value, and 0.65 to 1.1 for eight in ten. About a quarter of those were measured as diffusivities, which we multiplied by our own heat capacities. For 19 oxide and nitride films the median was 0.8 too, but that range was 0.5 to 1.6, and it predicted the changes between one laboratory's films no better than assuming none. In–Zn and In–Ga–Zn oxides read 0.45 to 0.75, and no oxide of Hf or Zr could be checked. Other temperatures are nearly unchecked, and the cold values can be much lower still, as Si₃N₄'s was at 100 K.", "at_300_k_w_per_m_k": 1.2, "along_x_y_and_z_at_300_k_w_per_m_k": [1.22, 1.23, 1.16], "by_temperature_w_per_m_k": {"100 K": 0.51, "150 K": 0.772, "200 K": 0.964, "250 K": 1.1, "300 K": 1.2, "400 K": 1.33, "500 K": 1.41, "600 K": 1.46}}, "dielectric_response": {"method": "Perturbation theory in r²SCAN+rVV10 by our DFT code, on a shifted 2×2×2 mesh, with the ions' part from the harmonic modes at Γ. One soft mode can dominate that part in a cell.", "known_error": "These weren't themselves checked against measurements. In 356 oxide cells both constants were a median 2% above those of a method in VASP, whose static constant erred by about 25% against measured oxides. That one was 1.6 to 1.8 times too high for five of nine films with much La or Zr, and only 0.4 to 0.6 of the four highest measured constants, those of Nb₂O₅, SrTa₂O₆, LaLuO₃ and a bismuth borate.", "electronic_dielectric_constant": 2.6, "static_dielectric_constant": 6.76, "mean_born_charges_e": {"Al": 2.7, "Li": 1.1, "O": -1.74, "Si": 3.12}}, "run_times": ["r²SCAN+rVV10 relaxation, perturbation theory with a field and Allen–Feldman sums in our DFT code (103 atoms): 357 s on 16 vCPUs (AMD EPYC)."]}